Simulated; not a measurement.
{"formula": "MoRuP2", "space_group": "P6_3/mmc", "property": "plasma frequency and Fermi velocity", "method": {"name": "r²SCAN", "program": "The DFT code and BoltzTraP2 26.3.1", "known_error": "In our tests on 28 metals, its plasma frequencies missed the measured ones by 13% in the median and were mostly too high, most of all in the magnets Fe and FeSn, at 1.7 and 2.6 times the measured."}, "notes": ["BoltzTraP2 interpolated the bands from 882 irreducible k-points. The sums over the Fermi surface are at 300 K, without spin–orbit coupling. The plasma frequency is Drude's, unscreened. All electrons are taken to have one mean free path λ, which isn't calculated. Correlations that make electrons heavier are left out."], "values": {"plasma_frequency_eV": 2.76, "rms_fermi_velocity_1e5_m_per_s": 3.22, "resistivity_times_mean_free_path_1e-16_ohm_m2": 23.9, "lowest_plasma_frequency_eV": 2.49, "highest_plasma_frequency_eV": 2.88, "resistivity_times_mean_free_path_along_best_axis_1e-16_ohm_m2": 22.0, "resistivity_times_mean_free_path_along_worst_axis_1e-16_ohm_m2": 29.0}, "structure": {"cell": {"a": 3.34, "c": 11.811}, "sites": [["Mo", "2b", 0, 0, 0.25], ["Ru", "2a", 0, 0, 0], ["P", "4f", "1/3", "2/3", 0.1211]], "relaxed_in": "r²SCAN", "starting_structure": "a calculated one from the Alexandria database"}, "ground_state": {"method": "r²SCAN", "program": "dft", "energy_above_hull_meV_per_atom": 95, "magnetic_order": "none"}, "notes_on_the_results": {"notes": ["The plasma frequency is 2.88 eV in the ab plane and 2.49 along c, with a root mean square of 2.76. On their own k-mesh, these sums have 0.40 states per eV and atom at the Fermi level.", "The resistivity times λ is 22.0 × 10⁻¹⁶ Ω m² in the ab plane and 29.0 along c, with a harmonic mean of 23.9."]}, "run_times": {"this_property": ["r²SCAN single point with band energies, 2 runs (8 atoms, 576 k-points): 9 s (bands at 176 k-points) and 11 s (bands at 72 k-points) on 4 vCPUs.", "r²SCAN single point with band energies, 5 runs (8 atoms, 576 k-points): from 7 s (bands at 320 k-points) to 18 s (bands at 882 k-points) on 16 vCPUs (Intel Xeon), summing to 55 s.", "BoltzTraP2, band interpolation and Boltzmann transport, 4 runs (8 atoms, 6 bands): from 5 s (72 irreducible k-points) to 12 s (882 irreducible k-points) on 4 vCPUs (AMD EPYC), summing to 27 s.", "Together these used 18 vCPU-minutes."]}}